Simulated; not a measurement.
{"formula": "RbTiI3", "space_group": "P1", "property": "a calculation that gave no result", "of": {"calculation": "magnetocrystalline anisotropy", "settings": {"functional": "r2SCAN", "self-consistent": false}}, "method": {"name": "magnetocrystalline anisotropy, for the crystal as relaxed in r²SCAN+U+rVV10 (U = 1.4 eV on Ti)", "program": "dft"}, "notes": ["The remaining notes are on the crystal's structure and ground state.", "In our tests on five chlorides and bromides, the gap in r²SCAN with a U was up to 1.5 eV too narrow.", "r²SCAN+U+rVV10 can choose the wrong magnetic order, or give one to a crystal that really has none.", "With a U, an order of the d orbitals can distort a crystal far more than it really does."], "structure": {"cell": {"a": 6.936, "b": 13.943, "c": 24.178, "alpha": 89.93, "beta": 89.96, "gamma": 89.87}, "sites": [["Rb", "1a", 0, 0, 0], ["Rb", "1a", 0.0001, 0.0038, 0.3411], ["Rb", "1a", 0.0014, 0.4893, 0.1717], ["Rb", "1a", 0.0006, 0.4988, 0.4996], ["Rb", "1a", 0.0011, 0.5037, 0.8405], ["Rb", "1a", 0.003, 0.9909, 0.6715], ["Rb", "1a", 0.4977, 0.6574, 0.0002], ["Rb", "1a", 0.5003, 0.1584, 0.5008], ["Rb", "1a", 0.5004, 0.6728, 0.6698], ["Rb", "1a", 0.5006, 0.1733, 0.1704], ["Rb", "1a", 0.5033, 0.6624, 0.341], ["Rb", "1a", 0.5041, 0.164, 0.8407], ["Ti", "1a", 0.1991, 0.831, 0.5036], ["Ti", "1a", 0.1995, 0.331, 0.0039], ["Ti", "1a", 0.2006, 0.8314, 0.8373], ["Ti", "1a", 0.204, 0.3312, 0.3374], ["Ti", "1a", 0.3539, 0.3314, 0.671], ["Ti", "1a", 0.3551, 0.8313, 0.171], ["Ti", "1a", 0.6984, 0.8313, 0.8374], ["Ti", "1a", 0.7012, 0.8308, 0.5035], ["Ti", "1a", 0.7017, 0.3311, 0.0036], ["Ti", "1a", 0.7017, 0.3312, 0.3375], ["Ti", "1a", 0.8539, 0.3312, 0.671], ["Ti", "1a", 0.8551, 0.8311, 0.171], ["I", "1a", 0.1038, 0.2704, 0.58], ["I", "1a", 0.1041, 0.4982, 0.6865], ["I", "1a", 0.1048, 0.7719, 0.0796], ["I", "1a", 0.1054, 0.9979, 0.1873], ["I", "1a", 0.1066, 0.2231, 0.7462], ["I", "1a", 0.108, 0.7219, 0.2456], ["I", "1a", 0.4468, 0.9277, 0.4237], ["I", "1a", 0.4473, 0.9321, 0.7584], ["I", "1a", 0.4494, 0.4052, 0.0911], ["I", "1a", 0.4489, 0.4269, 0.9233], ["I", "1a", 0.449, 0.8979, 0.9274], ["I", "1a", 0.4499, 0.6627, 0.4958], ["I", "1a", 0.4506, 0.1629, 0.9949], ["I", "1a", 0.4508, 0.4311, 0.258], ["I", "1a", 0.4508, 0.9042, 0.5914], ["I", "1a", 0.4522, 0.3987, 0.4272], ["I", "1a", 0.4517, 0.6627, 0.8256], ["I", "1a", 0.4552, 0.1625, 0.3263], ["I", "1a", 0.603, 0.4391, 0.5956], ["I", "1a", 0.604, 0.9405, 0.0962], ["I", "1a", 0.6053, 0.1644, 0.6552], ["I", "1a", 0.6063, 0.3923, 0.7619], ["I", "1a", 0.6066, 0.6646, 0.1543], ["I", "1a", 0.6073, 0.8907, 0.2623], ["I", "1a", 0.9458, 0.9995, 0.8458], ["I", "1a", 0.9492, 0.4994, 0.3454], ["I", "1a", 0.949, 0.7592, 0.7493], ["I", "1a", 0.9488, 0.763, 0.414], ["I", "1a", 0.949, 0.9996, 0.515], ["I", "1a", 0.9504, 0.2302, 0.0828], ["I", "1a", 0.9495, 0.4996, 0.0159], ["I", "1a", 0.9513, 0.2625, 0.9144], ["I", "1a", 0.9509, 0.7353, 0.9177], ["I", "1a", 0.9524, 0.258, 0.2498], ["I", "1a", 0.952, 0.7292, 0.5822], ["I", "1a", 0.9542, 0.2362, 0.4181]], "relaxed_in": "r²SCAN+U+rVV10 (U = 1.4 eV on Ti)", "starting_structure": "a measured one from the Crystallography Open Database"}, "ground_state": {"method": "r²SCAN+U+rVV10", "program": "dft", "energy_above_hull_meV_per_atom": 0, "magnetic_order": "ferrimagnetic"}, "notes_on_the_results": {"notes": ["The anisotropy is not settled, since the spins' response to spin–orbit coupling comes out unstable. An unstable response may be the method's fault, or the calculated collinear order may be no minimum.", "The remaining notes are on the crystal's structure and ground state.", "The crystal's structure is within 0.1 Å of space group P6_3.", "The crystal's relaxation began in space group P6_3cm with 30 atoms in the primitive cell, and didn't keep that symmetry.", "Its opposed Ti moments are equal, as in an antiferromagnet, and it counts as ferrimagnetic only because no symmetry relates their sites."]}, "run_times": {"this_calculation": ["r²SCAN single point with force-theorem magnetic anisotropy, stopped by an error, 2 runs (60 atoms, 6 k-points, spin-polarised): 56 to 60 min each on 16 vCPUs (AMD EPYC).", "r²SCAN single point with force-theorem magnetic anisotropy, stopped by an error (60 atoms, 6 k-points, spin-polarised): 63 min on 32 vCPUs (AMD EPYC).", "Together these used 65 vCPU-hours."]}}